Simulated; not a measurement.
{"formula": "Tl2Ce2USe6", "space_group": "C2/m", "property": "effective masses", "method": {"name": "r²SCAN+rVV10 without spin–orbit coupling or phonons, as the bare bands' conductivity masses, averaged over each edge's carriers at 300 K", "program": "The DFT code and BoltzTraP2 26.3.1"}, "notes": ["A carrier's mass is the harmonic mean over directions.", "The distance to the next band is the least at one k-point, among the states within 0.1 eV of the edge.", "The masses are averaged over magnetic domains.", "The moments are held in their order, which a real crystal may have lost at 300 K. Another order, even of nearly the same energy, can halve or double a heavy mass.", "Values are capped at 50 mₑ. A heavier mass is only rough, and the interpolation's noise can make it far too light.", "In reality an actinide's 5f bands are much changed by spin–orbit coupling and by correlation, which are left out, so the figures for any edge that is made of them are only a rough guide.", "The remaining notes are on the crystal's structure and ground state.", "r²SCAN leaves the 4f electron of trivalent Ce at the Fermi level, which can make an insulator a metal. A partly filled 4f shell has several states in r²SCAN, and a calculation can end in one that is up to 0.1 eV per atom above the lowest.", "A partly filled 5f shell has several states in r²SCAN, and a calculation can end in one that is up to 0.1 eV per atom above the lowest, with another gap and another ranking of the magnetic orders.", "The ground state's moments on uranium are the spins alone, without the orbital moments that spin–orbit coupling brings. The real moments on uranium, and their order, may be quite different, or they may vanish.", "r²SCAN puts the filled 5f levels of uranium too high and the empty ones too low, so the real gap may be much wider than r²SCAN's.", "r²SCAN+rVV10 can choose the wrong magnetic order, or give one to a crystal that really has none."], "caution": "Some of these results are doubtful; see the notes after them.", "structure": {"cell": {"a": 7.432, "b": 12.868, "c": 7.969, "beta": 108.5}, "sites": [["Tl", "4g", 0, 0.1697, 0], ["Ce", "4h", 0, 0.3334, 0.5], ["U", "2c", 0, 0, 0.5], ["Se", "4i", 0.2464, 0, 0.2904], ["Se", "8j", 0.2301, 0.1611, 0.7077]], "relaxed_in": "r²SCAN+rVV10", "starting_structure": "a calculated one from the Alexandria database"}, "values": {"electron_mass_mₑ": "over 50", "electron_masses_by_direction_mₑ": {"at 2° from a": 34, "along b": "over 50", "at 2° from the normal to the ab plane": "over 50"}, "electron_density_of_states_mass_mₑ": 15, "effective_density_of_conduction_states_at_300_K_per_cm3": 1.4e+21, "distance_to_the_next_conduction_band_of_its_spin_eV": 0.15, "hole_mass_mₑ": "over 50", "hole_masses_by_direction_mₑ": {"along b": "over 50", "at 8° from a": "over 50", "at 8° from the normal to the ab plane": "over 50"}, "hole_density_of_states_mass_mₑ": 24, "effective_density_of_valence_states_at_300_K_per_cm3": 3e+21, "distance_to_the_next_valence_band_of_its_spin_eV": 0.01}, "ground_state": {"method": "r²SCAN+rVV10", "program": "dft", "energy_above_hull_meV_per_atom": 50, "magnetic_order": "antiferromagnetic"}, "notes_on_the_results": {"notes": ["Electrons: 34.3 mₑ at 2° from a, 62 along b and 250 at 2° from the normal to the ab plane, with a harmonic mean of 61. Their density-of-states mass, with all bands and valleys, is 14.9 mₑ. At the edge's own wavevector, the next band of its spin lies 0.20 eV higher. Among the states within 0.1 eV of the edge, that vertical distance falls to about 0.15 eV.", "Holes: 550 mₑ along b, 750 at 8° from a and 3500 at 8° from the normal to the ab plane, with a harmonic mean of 880. Their density-of-states mass, with all bands and valleys, is 24.1 mₑ. At the edge's own wavevector, the next band of its spin lies 0.03 eV lower. Among the states within 0.1 eV of the edge, that vertical distance falls to about 0.01 eV.", "HSE06 puts a band edge in another valley, so the masses may differ from these.", "The gap of these bands, 0.34 eV, is well under HSE06's, 2.12, so their edges may be other states than the real ones, or have other shapes.", "The conduction band may be cerium's 4f, which r²SCAN misplaces.", "The magnetic cell is twice as large as the crystal's primitive cell. That folds the bands, so the next band can be the same one, brought from another wavevector.", "The remaining notes are on the crystal's structure and ground state.", "In its magnetic order, a distortion strains the crystal by up to 0.3%, which is averaged out in the structure that is given.", "The ground state's band edges weren't searched for again with spin–orbit coupling, so its gap with that may be too wide."], "on_the_method": {"known_error": "We have no test on magnets or on bands as narrow as its electrons' and holes', whose masses depend strongly on the functional, and whose real carriers often hop as small polarons."}}, "run_times": {"this_property": ["r²SCAN+rVV10 single point with band energies, 5 runs (22 atoms, 60 k-points, spin-polarised): from 2.6 min (bands at 1 k-point) to 10 min (bands at 320 k-points) on 16 vCPUs (Intel Xeon), summing to 30 min.", "BoltzTraP2, band interpolation and Boltzmann transport (22 atoms, 10 bands, 60 irreducible k-points): 3 s on 4 vCPUs (Intel Xeon).", "Together these used 8.0 vCPU-hours."]}}